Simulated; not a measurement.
{"formula": "La2Ni5Si4", "space_group": "Fmmm", "property": "relaxed structure and formation energy", "method": {"name": "r²SCAN", "program": "dft", "known_error": "On alloys and other crystals with few anions or none in our tests, it missed measured formation enthalpies by 0.05 eV per atom and volumes by 1.5% on average. Its competing phases and elements may have used any of our builds. Put on one zero, their energies agreed within 0.13 meV per atom in nine of ten, but about one magnetic run in fifty ended in another state."}, "notes": ["A learned potential took the relaxation's first steps, and DFT finished it. No distortion of lower symmetry was looked for, except any that an order of spins or orbitals brings, so the crystal may be unstable against one.", "The hull is built from a list of measured and predicted phases of these elements, in the same method. Most of those were relaxed by a learned potential and then loosely by DFT, which in a few left the potential's cell as it was.", "In our tests the cohesive energies of 22 transition metals missed by 0.4 eV per atom on average, and a compound carries its elements' errors in proportion.", "The states at the Fermi level are averaged over about 0.1 eV.", "A label such as Ni1 counts that element's sites, in the structure's order.", "The formation energy is relative to double hcp La, ferromagnetic fcc Ni and diamond Si.", "Our list of phases has no other structure of this formula, so none was compared."], "structure": {"cell": {"a": 5.533, "b": 9.836, "c": 12.83}, "sites": [["La", "8i", 0, 0, 0.3608], ["Ni", "4a", 0, 0, 0], ["Ni", "8e", 0.25, 0.25, 0], ["Ni", "8f", 0.25, 0.25, 0.25], ["Si", "16m", 0, 0.1568, 0.1289]], "relaxed_in": "r²SCAN", "before_relaxation": {"source": "a calculated one from the Alexandria database", "space_group": "Fmmm", "cell": {"a": 5.576, "b": 9.806, "c": 12.943}, "sites": [["La", "8i", 0, 0, 0.361], ["Ni", "4a", 0, 0, 0], ["Ni", "8e", 0.25, 0.25, 0], ["Ni", "8f", 0.25, 0.25, 0.25], ["Si", "16m", 0, 0.1539, 0.1304]]}}, "values": {"formation_energy_eV_per_atom": -0.658, "energy_above_hull_meV_per_atom": 85, "cohesive_energy_eV_per_atom": 5.18, "band_gap_eV": 0.0, "states_at_fermi_level_per_eV_per_atom": 0.7, "unenhanced_sommerfeld_coefficient_mJ_per_K2_per_mol_of_atoms": 1.66, "density_g_per_cm3": 6.5, "volume_Å3_per_atom": 15.87, "magnetic_order": "none", "dimensions_of_bonding": 3, "is_polar": false, "nearest_neighbours_Å": {"Ni–Si": 2.26, "La–Ni": 3.16}, "neighbours": {"La": "10 Ni (4 at 3.16, 2 at 3.29 and 4 at 3.34 Å), 8 Si (4 at 3.17, 2 at 3.35 and 2 at 3.38 Å) and 3 La (1 at 3.57 and 2 at 3.97 Å)", "Ni1": "4 Si at 2.26 Å, 4 Ni at 2.82 Å and 4 La at 3.29 Å", "Ni2": "4 Si at 2.34 Å, 4 Ni (2 at 2.77 and 2 at 2.82 Å) and 4 La at 3.34 Å [2 more Ni at 3.21 Å]", "Ni3": "4 Si at 2.27 Å, 2 Ni at 2.77 Å and 4 La at 3.16 Å", "Si": "5 Ni (1 at 2.26, 2 at 2.27 and 2 at 2.34 Å), 4 Si (1 at 3.08, 1 at 3.31 and 2 at 3.32 Å) and 4 La (2 at 3.17, 1 at 3.35 and 1 at 3.38 Å)"}, "lowest_mixture_of_other_formulas": [{"formula": "LaNi2Si2", "space_group": "I4/mmm", "share_of_atoms": 0.545, "formation_energy_eV_per_atom": -0.778, "structure_is_from": "the Materials Project"}, {"formula": "LaNi5Si3", "space_group": "Cmcm", "share_of_atoms": 0.327, "formation_energy_eV_per_atom": -0.698, "structure_is_from": "Alexandria"}, {"formula": "La2Ni3Si2", "space_group": "P2_1/c", "share_of_atoms": 0.127, "formation_energy_eV_per_atom": -0.709}], "energy_above_that_mixture_meV_per_atom": 85}, "notes_on_the_results": {"notes": ["No lower state came from starting with parallel or opposed spins. The first, coarse run had moments, which died in the relaxation."]}, "run_times": {"relaxation_and_ground_state": ["The learned potential PET-OMat, first guess at the structure, which DFT may not use (11 atoms): 8 s on 4 vCPUs (AMD EPYC).", "r²SCAN single point, 7 runs (11 atoms): from 17 s (240 k-points, light settings) to 39 s (240 k-points, spin-polarised, light settings) on 4 vCPUs (AMD EPYC), summing to 2.7 min.", "r²SCAN single point, 4 runs (spin-polarised, light settings): from 13 s (11 atoms, 240 k-points) to 19 s (22 atoms, 120 k-points) on 16 vCPUs (AMD EPYC), summing to 66 s.", "r²SCAN relaxation, 2 runs (11 atoms, 240 k-points, spin-polarised, 8 steps): 22 to 28 s each on 16 vCPUs (AMD EPYC).", "r²SCAN single point with band energies (11 atoms, 256 k-points, bands at 218 k-points): 15 s on 16 vCPUs (AMD EPYC).", "Together these used 46 vCPU-minutes."]}}